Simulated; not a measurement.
{"formula": "Mn2Pt5Al", "space_group": "Pbam", "property": "magnetic ground state among collinear orders", "method": {"name": "r²SCAN", "program": "dft", "known_error": "On metals of V to Ni other than oxides and halides in our tests, it told rightly whether a magnet has a net moment or is an antiferromagnet in 82 of 96, made strong magnets' net moments 14% too large on average, and gave moments to 13 of 22 that have no magnetic order. Its competing phases and elements may have used any of our builds. Put on one zero, their energies agreed within 0.13 meV per atom in nine of ten, but about one magnetic run in fifty ended in another state."}, "notes": ["The moments are spins alone, and a site's is that within a sphere whose radius is about 0.4 of its atom's shortest bond.", "A label such as Pt2 counts that element's sites, in the structure's order.", "The values with spin–orbit coupling rest on a further run, with no atom moved and the spins started along c. All the others leave it out.", "Plain r²SCAN's moments in the antiferromagnetic metals that we tested were about right where the measured ones are large, but 1 to 2 μB too high where those are about 2 μB or less. Plain r²SCAN also gives moments, small or large, to many metals that have no magnetic order."], "caution": "Some of these results are doubtful; see the notes after them.", "values": {"magnetic_order": "antiferromagnetic", "kind_of_order_is_decided_in_this_method": true, "net_moment_μB_per_formula_unit": 0.0, "site_moments_μB": {"Mn": [4.07, -4.07], "Pt2": [0.08, -0.08]}, "with_spin_orbit": {"sizes_of_spin_moments_μB": {"Mn": 4.05}}, "without_it_on_the_same_k_points": {"sizes_of_spin_moments_μB": {"Mn": 4.07}}, "list_of_orders": [{"order": "the ground state's order (spins opposed in none of the Mn–Mn pairs at 3.66 Å and all at 4.02 Å)", "energy_meV_per_magnetic_atom": -1.7}, {"order": "parallel spins", "energy_meV_per_magnetic_atom": 0}, {"order": "spins opposed in 1/4 of the Mn–Mn pairs at 3.66 Å and all at 4.02 Å", "energy_meV_per_magnetic_atom": 10.1}, {"order": "spins opposed in 2/3 of the Mn–Mn pairs at 3.66 Å and none at 4.02 Å", "energy_meV_per_magnetic_atom": 17.4}, {"order": "spins opposed in all of the Mn–Mn pairs at 3.66 Å and none at 4.02 Å", "energy_meV_per_magnetic_atom": 28}]}, "structure": {"cell": {"a": 5.458, "b": 10.793, "c": 4.015}, "sites": [["Mn", "4g", 0.1971, 0.1374, 0], ["Pt", "2b", 0, 0, 0.5], ["Pt", "4g", 0.2029, 0.3915, 0], ["Pt", "4h", 0.0515, 0.7405, 0.5], ["Al", "2d", 0, 0.5, 0.5]], "relaxed_in": "r²SCAN", "starting_structure": "a calculated one from the Alexandria database"}, "ground_state": {"method": "r²SCAN", "program": "dft", "energy_above_hull_meV_per_atom": 0}, "notes_on_the_results": {"notes": ["By their coarse meshes of k-points, the list's energies can be several meV off.", "Spins are parallel out to 3.66 Å, and opposed in all of the Mn–Mn pairs at 4.02 Å and in none at 4.44 Å. The spins form alternating (001) layers, 4.0 Å apart.", "This is the lowest state found from 14 collinear starts. The list's distances and energies, per Mn, are from rougher runs with fewer k-points, on the structure relaxed from parallel spins. With the two compared states relaxed and with the full k-points, this state lies 5.2 meV per Mn below parallel spins. The list leaves out further states, from +19.0 up."]}}